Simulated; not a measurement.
{"material": "amorphous Zr₀.₆Hf₀.₄O₁.₂₂N₀.₅₂ on GaN", "family": "amorphous insulators on GaN and silicon carbide", "design": {"channel": "GaN", "host": "Zr", "guest": "Hf", "share": 0.4, "nitrogen": 0.3}, "what": "one periodic stack of amorphous Zr₀.₆Hf₀.₄O₁.₂₂N₀.₅₂ and GaN(0001), with two interfaces", "formula": "Ga120Hf16Zr24H18N144O53", "method": "Quenched from the melt with the learned potential PET-MAD, and partly relaxed in r²SCAN with the channel's inner planes held. The barriers use this stack's line-up, HSE06 edges for the channel, and dielectric-dependent PBE0 edges for the vibrating glass. The channel is two mirrored halves, whose backs are capped with hydrogen and face each other across a gap.", "check_against_measurements": {"summary": "Barriers for holes were compared with 18 photoemission values from three groups, mostly of simple oxides on GaN. A change of insulator within one group's values was 0.63 eV off, against 1.03 eV for predicting no change, but among the metal oxides alone it was hardly better than predicting no change. Barriers for electrons failed the same check (1.6 eV off, no better than no change), and oxynitrides, the interface's own dipole and the other properties are unchecked.", "properties": {"barrier for holes": {"bar": "missed, with an error in a change of 0.63 eV, where 0.5 was allowed and predicting no change gives 1.03", "least_change_taken_as_resolved": "0.65 eV"}}, "failed": {"barrier for electrons": "an error in a change of 1.63 eV, against a bar of 0.50 and 1.60 for predicting no change"}}, "known_limit": "Against 12 measured cases on GaN and SiC, ten of this method's conduction edges were within about 0.8 eV, as often high as low. MgO's was about 3 eV too low, and that of an oxide of Al and Ti 1.5 eV too high. So a change in the barrier for electrons between insulators was no better than predicting none.", "caveats": ["By our own rule, a cell is partly crystallised if its cations' strongest Bragg peak is over half a perfect crystal's. Glassy ones have 0.15 to 0.4 of it, and some lie between.", "The hybrid's gaps of these glasses can miss those of real films by about 2 eV either way. Silica's is 9.9 eV against a measured 8.9 (Afanas'ev and Stesmans, 2000), and MgO's barriers on GaN are 2.3 eV for holes and 0.1 for electrons, against a measured 1.2 and 2.8 (Supardan and colleagues, 2019)."], "against_photoemission": "This very pair wasn't compared. In the check's ZrO₂ on GaN, the insulator's conduction edge over the channel's valence edge is 0.32 eV below one group's measured value, and the barrier for holes is 0.75 eV above one group's measured value. Nitrogen moves the valence edge, and this design may miss by another amount.", "quench_ps": 13.8, "partly_crystallised": false, "strongest_bragg_peak_of_the_cations": 0.296, "barriers_ev": {"electrons": 0.685, "holes": 0.098}, "r2scan_gap_at_one_k_point_ev": 2.103, "largest_force_left_ev_angstrom": 0.096, "structure_from_learned_potential": {"lattice_angstrom": [[9.567, 5.524, 0.0], [-9.567, 5.524, 0.0], [0.0, 0.0, 44.678]], "sites_fractional": [["Ga", 0.0018, 0.5015, 0.628], ["Ga", 0.1677, 0.8351, 0.6297], ["Ga", 0.0015, 0.0011, 0.6278], ["Ga", 0.1695, 0.3371, 0.6284], ["Ga", 0.3352, 0.6681, 0.628], ["Ga", 0.3303, 0.166, 0.6269], ["Ga", 0.5028, 0.5016, 0.6309], ["Ga", 0.6682, 0.8316, 0.6277], ["Ga", 0.4973, 0.997, 0.6244], ["Ga", 0.6691, 0.3323, 0.627], ["Ga", 0.8336, 0.6689, 0.6285], ["Ga", 0.8372, 0.1664, 0.6268], ["N", 0.169, 0.669, 0.6143], ["N", 0.3304, 0.9993, 0.6132], ["N", 0.1648, 0.1693, 0.6137], ["N", 0.3361, 0.5013, 0.6144], ["N", 0.5015, 0.8307, 0.6131], ["N", 0.5019, 0.3343, 0.6142], ["N", 0.6664, 0.6648, 0.6135], ["N", 0.8336, 0.9987, 0.6135], ["N", 0.6691, 0.1655, 0.6133], ["N", 0.8347, 0.5006, 0.6143], ["N", 0.0036, 0.8363, 0.6138], ["N", 0.0015, 0.3354, 0.6138], ["Ga", 0.1672, 0.6675, 0.5702], ["Ga", 0.3318, 0.9994, 0.5695], ["Ga", 0.166, 0.167, 0.5699], ["Ga", 0.3342, 0.5001, 0.5704], ["Ga", 0.5003, 0.832, 0.5694], ["Ga", 0.5004, 0.3343, 0.5703], ["Ga", 0.6663, 0.6658, 0.5701], ["Ga", 0.8332, 0.9993, 0.5697], ["Ga", 0.6674, 0.1671, 0.5694], ["Ga", 0.8337, 0.5005, 0.5701], ["Ga", 0.0008, 0.8338, 0.5702], ["Ga", 0.0006, 0.334, 0.5698], ["N", 0.0, 0.5, 0.5555], ["N", 0.1667, 0.8333, 0.5555], ["N", 0.0, 0.0, 0.5555], ["N", 0.1667, 0.3333, 0.5555], ["N", 0.3333, 0.6667, 0.5555], ["N", 0.3333, 0.1667, 0.5555], ["N", 0.5, 0.5, 0.5555], ["N", 0.6667, 0.8333, 0.5555], ["N", 0.5, 0.0, 0.5555], ["N", 0.6667, 0.3333, 0.5555], ["N", 0.8333, 0.6667, 0.5555], ["N", 0.8333, 0.1667, 0.5555], ["Ga", 0.0, 0.5, 0.5117], ["Ga", 0.1667, 0.8333, 0.5117], ["Ga", 0.0, 0.0, 0.5117], ["Ga", 0.1667, 0.3333, 0.5117], ["Ga", 0.3333, 0.6667, 0.5117], ["Ga", 0.3333, 0.1667, 0.5117], ["Ga", 0.5, 0.5, 0.5117], ["Ga", 0.6667, 0.8333, 0.5117], ["Ga", 0.5, 0.0, 0.5117], ["Ga", 0.6667, 0.3333, 0.5117], ["Ga", 0.8333, 0.6667, 0.5117], ["Ga", 0.8333, 0.1667, 0.5117], ["N", 0.1667, 0.6667, 0.4974], ["N", 0.3333, 1.0, 0.4974], ["N", 0.1667, 0.1667, 0.4974], ["N", 0.3333, 0.5, 0.4974], ["N", 0.5, 0.8333, 0.4974], ["N", 0.5, 0.3333, 0.4974], ["N", 0.6667, 0.6667, 0.4974], ["N", 0.8333, 1.0, 0.4974], ["N", 0.6667, 0.1667, 0.4974], ["N", 0.8333, 0.5, 0.4974], ["N", 0.0, 0.8333, 0.4974], ["N", 1.0, 0.3333, 0.4974], ["Ga", 0.1667, 0.6667, 0.4536], ["Ga", 0.3333, 1.0, 0.4536], ["Ga", 0.1667, 0.1667, 0.4536], ["Ga", 0.3333, 0.5, 0.4536], ["Ga", 0.5, 0.8333, 0.4536], ["Ga", 0.5, 0.3333, 0.4536], ["Ga", 0.6667, 0.6667, 0.4536], ["Ga", 0.8333, 1.0, 0.4536], ["Ga", 0.6667, 0.1667, 0.4536], ["Ga", 0.8333, 0.5, 0.4536], ["Ga", 0.0, 0.8333, 0.4536], ["Ga", 1.0, 0.3333, 0.4536], ["N", 0.0, 0.5, 0.4393], ["N", 0.1667, 0.8333, 0.4393], ["N", 0.0, 0.0, 0.4393], ["N", 0.1667, 0.3333, 0.4393], ["N", 0.3333, 0.6667, 0.4393], ["N", 0.3333, 0.1667, 0.4393], ["N", 0.5, 0.5, 0.4393], ["N", 0.6667, 0.8333, 0.4393], ["N", 0.5, 0.0, 0.4393], ["N", 0.6667, 0.3333, 0.4393], ["N", 0.8333, 0.6667, 0.4393], ["N", 0.8333, 0.1667, 0.4393], ["Ga", 0.0, 0.5, 0.3955], ["Ga", 0.1667, 0.8333, 0.3955], ["Ga", 0.0, 0.0, 0.3955], ["Ga", 0.1667, 0.3333, 0.3955], ["Ga", 0.3333, 0.6667, 0.3955], ["Ga", 0.3333, 0.1667, 0.3955], ["Ga", 0.5, 0.5, 0.3955], ["Ga", 0.6667, 0.8333, 0.3955], ["Ga", 0.5, 0.0, 0.3955], ["Ga", 0.6667, 0.3333, 0.3955], ["Ga", 0.8333, 0.6667, 0.3955], ["Ga", 0.8333, 0.1667, 0.3955], ["N", 0.1667, 0.6667, 0.3811], ["N", 0.3333, 1.0, 0.3811], ["N", 0.1667, 0.1667, 0.3811], ["N", 0.3333, 0.5, 0.3811], ["N", 0.5, 0.8333, 0.3811], ["N", 0.5, 0.3333, 0.3811], ["N", 0.6667, 0.6667, 0.3811], ["N", 0.8333, 1.0, 0.3811], ["N", 0.6667, 0.1667, 0.3811], ["N", 0.8333, 0.5, 0.3811], ["N", 0.0, 0.8333, 0.3811], ["N", 1.0, 0.3333, 0.3811], ["H", 0.3333, 1.0, 0.3583], ["H", 0.1667, 0.1667, 0.3583], ["H", 0.3333, 0.5, 0.3583], ["H", 0.5, 0.8333, 0.3583], ["H", 0.6667, 0.6667, 0.3583], ["H", 0.6667, 0.1667, 0.3583], ["H", 0.8333, 0.5, 0.3583], ["H", 0.0, 0.8333, 0.3583], ["H", 1.0, 0.3333, 0.3583], ["Ga", 0.9984, 0.4985, 0.0046], ["Ga", 0.1687, 0.8385, 0.0018], ["Ga", 0.9966, 0.9987, 0.9991], ["Ga", 0.1658, 0.3356, 0.0005], ["Ga", 0.3331, 0.6672, 0.001], ["Ga", 0.3339, 0.1695, 0.9999], ["Ga", 0.5007, 0.5005, 0.9997], ["Ga", 0.6682, 0.8341, 0.997], ["Ga", 0.5033, 0.0022, 0.999], ["Ga", 0.6698, 0.3375, 0.0006], ["Ga", 0.8348, 0.6702, 0.0013], ["Ga", 0.8348, 0.1675, 0.0002], ["N", 0.1678, 0.6691, 0.0149], ["N", 0.3391, 0.006, 0.0142], ["N", 0.166, 0.1665, 0.0139], ["N", 0.335, 0.5021, 0.0143], ["N", 0.5018, 0.834, 0.013], ["N", 0.5006, 0.3344, 0.0141], ["N", 0.6665, 0.6688, 0.0135], ["N", 0.8305, 0.998, 0.0141], ["N", 0.6668, 0.1691, 0.0138], ["N", 0.8328, 0.5033, 0.0156], ["N", 0.0011, 0.8356, 0.0148], ["N", 0.9988, 0.3313, 0.0159], ["Ga", 0.1676, 0.6675, 0.0588], ["Ga", 0.3351, 0.0017, 0.0581], ["Ga", 0.1664, 0.1662, 0.0578], ["Ga", 0.3337, 0.5001, 0.0582], ["Ga", 0.5012, 0.8338, 0.0575], ["Ga", 0.4999, 0.3334, 0.058], ["Ga", 0.6664, 0.6675, 0.0577], ["Ga", 0.8327, 0.9991, 0.0577], ["Ga", 0.6667, 0.1668, 0.0578], ["Ga", 0.8325, 0.5004, 0.059], ["Ga", 0.0001, 0.834, 0.0584], ["Ga", 0.9997, 0.3319, 0.059], ["N", 0.0, 0.5, 0.0725], ["N", 0.1667, 0.8333, 0.0725], ["N", 0.0, 0.0, 0.0725], ["N", 0.1667, 0.3333, 0.0725], ["N", 0.3333, 0.6667, 0.0725], ["N", 0.3333, 0.1667, 0.0725], ["N", 0.5, 0.5, 0.0725], ["N", 0.6667, 0.8333, 0.0725], ["N", 0.5, 0.0, 0.0725], ["N", 0.6667, 0.3333, 0.0725], ["N", 0.8333, 0.6667, 0.0725], ["N", 0.8333, 0.1667, 0.0725], ["Ga", 0.0, 0.5, 0.1163], ["Ga", 0.1667, 0.8333, 0.1163], ["Ga", 0.0, 0.0, 0.1163], ["Ga", 0.1667, 0.3333, 0.1163], ["Ga", 0.3333, 0.6667, 0.1163], ["Ga", 0.3333, 0.1667, 0.1163], ["Ga", 0.5, 0.5, 0.1163], ["Ga", 0.6667, 0.8333, 0.1163], ["Ga", 0.5, 0.0, 0.1163], ["Ga", 0.6667, 0.3333, 0.1163], ["Ga", 0.8333, 0.6667, 0.1163], ["Ga", 0.8333, 0.1667, 0.1163], ["N", 0.1667, 0.6667, 0.1306], ["N", 0.3333, 1.0, 0.1306], ["N", 0.1667, 0.1667, 0.1306], ["N", 0.3333, 0.5, 0.1306], ["N", 0.5, 0.8333, 0.1306], ["N", 0.5, 0.3333, 0.1306], ["N", 0.6667, 0.6667, 0.1306], ["N", 0.8333, 1.0, 0.1306], ["N", 0.6667, 0.1667, 0.1306], ["N", 0.8333, 0.5, 0.1306], ["N", 0.0, 0.8333, 0.1306], ["N", 1.0, 0.3333, 0.1306], ["Ga", 0.1667, 0.6667, 0.1744], ["Ga", 0.3333, 1.0, 0.1744], ["Ga", 0.1667, 0.1667, 0.1744], ["Ga", 0.3333, 0.5, 0.1744], ["Ga", 0.5, 0.8333, 0.1744], ["Ga", 0.5, 0.3333, 0.1744], ["Ga", 0.6667, 0.6667, 0.1744], ["Ga", 0.8333, 1.0, 0.1744], ["Ga", 0.6667, 0.1667, 0.1744], ["Ga", 0.8333, 0.5, 0.1744], ["Ga", 0.0, 0.8333, 0.1744], ["Ga", 1.0, 0.3333, 0.1744], ["N", 0.0, 0.5, 0.1887], ["N", 0.1667, 0.8333, 0.1887], ["N", 0.0, 0.0, 0.1887], ["N", 0.1667, 0.3333, 0.1887], ["N", 0.3333, 0.6667, 0.1887], ["N", 0.3333, 0.1667, 0.1887], ["N", 0.5, 0.5, 0.1887], ["N", 0.6667, 0.8333, 0.1887], ["N", 0.5, 0.0, 0.1887], ["N", 0.6667, 0.3333, 0.1887], ["N", 0.8333, 0.6667, 0.1887], ["N", 0.8333, 0.1667, 0.1887], ["Ga", 0.0, 0.5, 0.2325], ["Ga", 0.1667, 0.8333, 0.2325], ["Ga", 0.0, 0.0, 0.2325], ["Ga", 0.1667, 0.3333, 0.2325], ["Ga", 0.3333, 0.6667, 0.2325], ["Ga", 0.3333, 0.1667, 0.2325], ["Ga", 0.5, 0.5, 0.2325], ["Ga", 0.6667, 0.8333, 0.2325], ["Ga", 0.5, 0.0, 0.2325], ["Ga", 0.6667, 0.3333, 0.2325], ["Ga", 0.8333, 0.6667, 0.2325], ["Ga", 0.8333, 0.1667, 0.2325], ["N", 0.1667, 0.6667, 0.2469], ["N", 0.3333, 1.0, 0.2469], ["N", 0.1667, 0.1667, 0.2469], ["N", 0.3333, 0.5, 0.2469], ["N", 0.5, 0.8333, 0.2469], ["N", 0.5, 0.3333, 0.2469], ["N", 0.6667, 0.6667, 0.2469], ["N", 0.8333, 1.0, 0.2469], ["N", 0.6667, 0.1667, 0.2469], ["N", 0.8333, 0.5, 0.2469], ["N", 0.0, 0.8333, 0.2469], ["N", 1.0, 0.3333, 0.2469], ["H", 0.3333, 1.0, 0.2697], ["H", 0.1667, 0.1667, 0.2697], ["H", 0.3333, 0.5, 0.2697], ["H", 0.5, 0.8333, 0.2697], ["H", 0.6667, 0.6667, 0.2697], ["H", 0.6667, 0.1667, 0.2697], ["H", 0.8333, 0.5, 0.2697], ["H", 0.0, 0.8333, 0.2697], ["H", 1.0, 0.3333, 0.2697], ["O", 0.822, 0.9791, 0.9022], ["O", 0.085, 0.6561, 0.92], ["O", 0.1657, 0.213, 0.7294], ["Zr", 0.6653, 0.9379, 0.7488], ["Hf", 0.0762, 0.7715, 0.8834], ["Zr", 0.5199, 0.0705, 0.8725], ["N", 0.6454, 0.2347, 0.843], ["N", 0.8762, 0.629, 0.789], ["Zr", 0.7596, 0.6153, 0.75], ["O", 0.5936, 0.0309, 0.7809], ["N", 0.5673, 0.4999, 0.7807], ["N", 0.2963, 0.5661, 0.9005], ["Hf", 0.8434, 0.8423, 0.6953], ["Hf", 0.8155, 0.3406, 0.8715], ["N", 0.1516, 0.6063, 0.8536], ["N", 0.6561, 0.709, 0.8987], ["O", 0.6562, 0.3016, 0.6694], ["Zr", 0.267, 0.9604, 0.8142], ["O", 0.9846, 0.3925, 0.9029], ["N", 0.2589, 0.0949, 0.8465], ["O", 0.0614, 0.9406, 0.8984], ["O", 0.53, 0.413, 0.8421], ["O", 0.175, 0.8254, 0.6723], ["N", 0.2013, 0.7563, 0.7915], ["Zr", 0.0329, 0.5946, 0.8152], ["O", 0.2118, 0.2486, 0.7842], ["O", 0.518, 0.8809, 0.8972], ["Hf", 0.1494, 0.1733, 0.94], ["Hf", 0.9917, 0.6652, 0.6936], ["Hf", 0.8746, 0.3668, 0.7485], ["O", 0.8312, 0.499, 0.7264], ["O", 0.9881, 0.0134, 0.67], ["N", 0.3353, 0.5355, 0.7275], ["Zr", 0.8699, 0.5377, 0.9356], ["N", 0.1594, 0.3428, 0.9585], ["O", 0.8118, 0.1491, 0.9597], ["Zr", 0.6712, 0.5553, 0.8755], ["Zr", 0.6885, 0.44, 0.8109], ["Hf", 0.5054, 0.6654, 0.6954], ["N", 0.8786, 0.0123, 0.7274], ["O", 0.6823, 0.368, 0.9591], ["O", 0.2831, 0.8672, 0.8926], ["Zr", 0.8972, 0.8113, 0.8119], ["Zr", 0.5316, 0.1503, 0.7554], ["Hf", 0.1735, 0.5141, 0.6972], ["N", 0.7187, 0.3133, 0.782], ["N", 0.0571, 0.475, 0.7802], ["N", 0.7237, 0.1706, 0.7328], ["O", 0.8436, 0.6778, 0.9588], ["O", 0.5054, 0.4961, 0.9582], ["N", 0.5033, 0.4991, 0.6737], ["O", 0.2032, 0.8672, 0.9615], ["O", 0.4916, 0.9829, 0.6653], ["Zr", 0.4856, 0.311, 0.6881], ["Zr", 0.0083, 0.1776, 0.6965], ["O", 0.5066, 0.9801, 0.9564], ["O", 0.6729, 0.0055, 0.8433], ["Zr", 0.8608, 0.8425, 0.9274], ["N", 0.1739, 0.6827, 0.7248], ["N", 0.1929, 0.3078, 0.8427], ["O", 0.8345, 0.517, 0.8481], ["O", 0.4902, 0.7145, 0.8423], ["Zr", 0.3465, 0.2753, 0.823], ["Zr", 0.694, 0.0226, 0.9299], ["O", 0.8387, 0.1633, 0.6692], ["Hf", 0.5535, 0.6622, 0.8023], ["Zr", 0.7047, 0.8592, 0.8631], ["Zr", 0.0921, 0.3351, 0.8043], ["Hf", 0.6585, 0.1311, 0.6893], ["O", 0.0585, 0.799, 0.8387], ["O", 0.4041, 0.1496, 0.7941], ["O", 0.3396, 0.6664, 0.671], ["O", 0.3245, 0.5085, 0.7913], ["Zr", 0.278, 0.6436, 0.7646], ["Zr", 0.7403, 0.1606, 0.8133], ["O", 0.4591, 0.1543, 0.9047], ["O", 0.4922, 0.7628, 0.7739], ["O", 0.1222, 0.2316, 0.8994], ["O", 0.666, 0.8247, 0.9536], ["Hf", 0.3543, 0.3906, 0.753], ["N", 0.7154, 0.6953, 0.838], ["N", 0.8611, 0.6973, 0.6695], ["O", 0.3125, 0.9604, 0.7439], ["O", 0.9262, 0.157, 0.7859], ["O", 0.4867, 0.4411, 0.9028], ["O", 0.7507, 0.8116, 0.7817], ["O", 0.8769, 0.6796, 0.9007], ["O", 0.483, 0.1206, 0.7095], ["Hf", 0.1387, 0.4906, 0.9361], ["O", 0.336, 0.1968, 0.9567], ["O", 0.6714, 0.8175, 0.6696], ["N", 0.9897, 0.9965, 0.9569], ["O", 0.477, 0.3261, 0.7338], ["O", 0.0129, 0.3499, 0.7198], ["Hf", 0.0325, 0.0793, 0.7607], ["O", 0.0216, 0.5215, 0.67], ["Zr", 0.3527, 0.8909, 0.702], ["Zr", 0.4861, 0.6115, 0.9253], ["Hf", 0.5164, 0.3166, 0.931], ["O", 0.7072, 0.1594, 0.897], ["O", 0.3222, 0.1731, 0.6677], ["Hf", 0.3537, 0.738, 0.8665], ["O", 0.3203, 0.6648, 0.9574], ["O", 0.3901, 0.9171, 0.841], ["O", 0.6694, 0.7113, 0.7243], ["O", 0.1528, 0.348, 0.6702], ["O", 0.9851, 0.486, 0.9633], ["O", 0.9141, 0.9688, 0.8433], ["N", 0.0816, 0.9483, 0.7845], ["Hf", 0.1309, 0.4158, 0.871], ["Zr", 0.3219, 0.8386, 0.9359], ["N", 0.9492, 0.7796, 0.7275], ["Zr", 0.0912, 0.0936, 0.8657], ["Zr", 0.1165, 0.8156, 0.7554], ["N", 0.9434, 0.3232, 0.8387], ["O", 0.7186, 0.4185, 0.9032], ["N", 0.5248, 0.8771, 0.7163]]}, "structure_after_r2scan": {"lattice_angstrom": [[9.567, 5.524, 0.0], [-9.567, 5.524, 0.0], [0.0, 0.0, 44.678]], "sites_fractional": [["Ga", 0.0005, 0.4995, 0.6281], ["Ga", 0.1665, 0.8325, 0.6299], ["Ga", 0.9996, 0.9987, 0.628], ["Ga", 0.1675, 0.3344, 0.6285], ["Ga", 0.3337, 0.6651, 0.628], ["Ga", 0.3291, 0.1636, 0.6268], ["Ga", 0.5016, 0.4985, 0.6306], ["Ga", 0.6664, 0.8289, 0.6276], ["Ga", 0.495, 0.9942, 0.6246], ["Ga", 0.6672, 0.3285, 0.6275], ["Ga", 0.8327, 0.667, 0.6286], ["Ga", 0.8348, 0.1639, 0.627], ["N", 0.1679, 0.6669, 0.6142], ["N", 0.3287, 0.9969, 0.613], ["N", 0.1634, 0.167, 0.6137], ["N", 0.3344, 0.4986, 0.6143], ["N", 0.4998, 0.8283, 0.613], ["N", 0.5008, 0.3314, 0.614], ["N", 0.6654, 0.6629, 0.6133], ["N", 0.8321, 0.9966, 0.6134], ["N", 0.6669, 0.1624, 0.6131], ["N", 0.8328, 0.4976, 0.6144], ["N", 0.0031, 0.8348, 0.6139], ["N", 0.9997, 0.333, 0.6138], ["Ga", 0.1672, 0.6673, 0.5704], ["Ga", 0.3315, 0.9992, 0.5696], ["Ga", 0.1658, 0.1669, 0.57], ["Ga", 0.334, 0.4998, 0.5705], ["Ga", 0.5001, 0.8318, 0.5696], ["Ga", 0.5004, 0.334, 0.5704], ["Ga", 0.6663, 0.6656, 0.5702], ["Ga", 0.8331, 0.9992, 0.5699], ["Ga", 0.6672, 0.1667, 0.5696], ["Ga", 0.8334, 0.5001, 0.5704], ["Ga", 0.0009, 0.8337, 0.5704], ["Ga", 0.0004, 0.3337, 0.57], ["N", 0.0, 0.5, 0.5555], ["N", 0.1667, 0.8333, 0.5555], ["N", 0.0, 0.0, 0.5555], ["N", 0.1667, 0.3333, 0.5555], ["N", 0.3333, 0.6667, 0.5555], ["N", 0.3333, 0.1667, 0.5555], ["N", 0.5, 0.5, 0.5555], ["N", 0.6667, 0.8333, 0.5555], ["N", 0.5, 0.0, 0.5555], ["N", 0.6667, 0.3333, 0.5555], ["N", 0.8333, 0.6667, 0.5555], ["N", 0.8333, 0.1667, 0.5555], ["Ga", 0.0, 0.5, 0.5117], ["Ga", 0.1667, 0.8333, 0.5117], ["Ga", 0.0, 0.0, 0.5117], ["Ga", 0.1667, 0.3333, 0.5117], ["Ga", 0.3333, 0.6667, 0.5117], ["Ga", 0.3333, 0.1667, 0.5117], ["Ga", 0.5, 0.5, 0.5117], ["Ga", 0.6667, 0.8333, 0.5117], ["Ga", 0.5, 0.0, 0.5117], ["Ga", 0.6667, 0.3333, 0.5117], ["Ga", 0.8333, 0.6667, 0.5117], ["Ga", 0.8333, 0.1667, 0.5117], ["N", 0.1667, 0.6667, 0.4974], ["N", 0.3333, 1.0, 0.4974], ["N", 0.1667, 0.1667, 0.4974], ["N", 0.3333, 0.5, 0.4974], ["N", 0.5, 0.8333, 0.4974], ["N", 0.5, 0.3333, 0.4974], ["N", 0.6667, 0.6667, 0.4974], ["N", 0.8333, 1.0, 0.4974], ["N", 0.6667, 0.1667, 0.4974], ["N", 0.8333, 0.5, 0.4974], ["N", 0.0, 0.8333, 0.4974], ["N", 1.0, 0.3333, 0.4974], ["Ga", 0.1667, 0.6667, 0.4536], ["Ga", 0.3333, 1.0, 0.4536], ["Ga", 0.1667, 0.1667, 0.4536], ["Ga", 0.3333, 0.5, 0.4536], ["Ga", 0.5, 0.8333, 0.4536], ["Ga", 0.5, 0.3333, 0.4536], ["Ga", 0.6667, 0.6667, 0.4536], ["Ga", 0.8333, 1.0, 0.4536], ["Ga", 0.6667, 0.1667, 0.4536], ["Ga", 0.8333, 0.5, 0.4536], ["Ga", 0.0, 0.8333, 0.4536], ["Ga", 1.0, 0.3333, 0.4536], ["N", 0.0, 0.5, 0.4393], ["N", 0.1667, 0.8333, 0.4393], ["N", 0.0, 0.0, 0.4393], ["N", 0.1667, 0.3333, 0.4393], ["N", 0.3333, 0.6667, 0.4393], ["N", 0.3333, 0.1667, 0.4393], ["N", 0.5, 0.5, 0.4393], ["N", 0.6667, 0.8333, 0.4393], ["N", 0.5, 0.0, 0.4393], ["N", 0.6667, 0.3333, 0.4393], ["N", 0.8333, 0.6667, 0.4393], ["N", 0.8333, 0.1667, 0.4393], ["Ga", 0.0, 0.5, 0.3955], ["Ga", 0.1667, 0.8333, 0.3955], ["Ga", 0.0, 0.0, 0.3955], ["Ga", 0.1667, 0.3333, 0.3955], ["Ga", 0.3333, 0.6667, 0.3955], ["Ga", 0.3333, 0.1667, 0.3955], ["Ga", 0.5, 0.5, 0.3955], ["Ga", 0.6667, 0.8333, 0.3955], ["Ga", 0.5, 0.0, 0.3955], ["Ga", 0.6667, 0.3333, 0.3955], ["Ga", 0.8333, 0.6667, 0.3955], ["Ga", 0.8333, 0.1667, 0.3955], ["N", 0.1667, 0.6667, 0.3811], ["N", 0.3333, 1.0, 0.3811], ["N", 0.1667, 0.1667, 0.3811], ["N", 0.3333, 0.5, 0.3811], ["N", 0.5, 0.8333, 0.3811], ["N", 0.5, 0.3333, 0.3811], ["N", 0.6667, 0.6667, 0.3811], ["N", 0.8333, 1.0, 0.3811], ["N", 0.6667, 0.1667, 0.3811], ["N", 0.8333, 0.5, 0.3811], ["N", 0.0, 0.8333, 0.3811], ["N", 1.0, 0.3333, 0.3811], ["H", 0.3333, 1.0, 0.3583], ["H", 0.1667, 0.1667, 0.3583], ["H", 0.3333, 0.5, 0.3583], ["H", 0.5, 0.8333, 0.3583], ["H", 0.6667, 0.6667, 0.3583], ["H", 0.6667, 0.1667, 0.3583], ["H", 0.8333, 0.5, 0.3583], ["H", 0.0, 0.8333, 0.3583], ["H", 1.0, 0.3333, 0.3583], ["Ga", 0.9982, 0.4993, 0.0042], ["Ga", 0.1686, 0.8391, 0.0016], ["Ga", 0.9963, 0.9997, 0.9989], ["Ga", 0.1657, 0.3357, 1.0], ["Ga", 0.3326, 0.6671, 0.0005], ["Ga", 0.3339, 0.1704, 0.9997], ["Ga", 0.5008, 0.5012, 0.9995], ["Ga", 0.6684, 0.8351, 0.9969], ["Ga", 0.5028, 0.0023, 0.9988], ["Ga", 0.6697, 0.3382, 0.0003], ["Ga", 0.8347, 0.6708, 0.0011], ["Ga", 0.834, 0.1679, 0.9998], ["N", 0.1679, 0.6697, 0.0149], ["N", 0.3391, 0.0067, 0.0142], ["N", 0.1664, 0.1673, 0.014], ["N", 0.3348, 0.5025, 0.0143], ["N", 0.5014, 0.8342, 0.013], ["N", 0.5008, 0.3353, 0.0141], ["N", 0.6668, 0.6697, 0.0136], ["N", 0.8301, 0.9991, 0.0142], ["N", 0.6662, 0.1695, 0.0138], ["N", 0.8329, 0.504, 0.0155], ["N", 0.001, 0.8361, 0.0148], ["N", 0.9986, 0.3321, 0.0156], ["Ga", 0.1676, 0.6676, 0.0586], ["Ga", 0.3351, 0.0019, 0.0579], ["Ga", 0.1664, 0.1664, 0.0577], ["Ga", 0.3335, 0.5001, 0.0579], ["Ga", 0.5011, 0.8338, 0.0573], ["Ga", 0.4999, 0.3335, 0.0578], ["Ga", 0.6664, 0.6677, 0.0576], ["Ga", 0.8326, 0.9994, 0.0576], ["Ga", 0.6665, 0.1669, 0.0577], ["Ga", 0.8326, 0.5005, 0.0588], ["Ga", 0.0001, 0.8342, 0.0582], ["Ga", 0.9996, 0.3319, 0.0587], ["N", 0.0, 0.5, 0.0725], ["N", 0.1667, 0.8333, 0.0725], ["N", 0.0, 0.0, 0.0725], ["N", 0.1667, 0.3333, 0.0725], ["N", 0.3333, 0.6667, 0.0725], ["N", 0.3333, 0.1667, 0.0725], ["N", 0.5, 0.5, 0.0725], ["N", 0.6667, 0.8333, 0.0725], ["N", 0.5, 0.0, 0.0725], ["N", 0.6667, 0.3333, 0.0725], ["N", 0.8333, 0.6667, 0.0725], ["N", 0.8333, 0.1667, 0.0725], ["Ga", 0.0, 0.5, 0.1163], ["Ga", 0.1667, 0.8333, 0.1163], ["Ga", 0.0, 0.0, 0.1163], ["Ga", 0.1667, 0.3333, 0.1163], ["Ga", 0.3333, 0.6667, 0.1163], ["Ga", 0.3333, 0.1667, 0.1163], ["Ga", 0.5, 0.5, 0.1163], ["Ga", 0.6667, 0.8333, 0.1163], ["Ga", 0.5, 0.0, 0.1163], ["Ga", 0.6667, 0.3333, 0.1163], ["Ga", 0.8333, 0.6667, 0.1163], ["Ga", 0.8333, 0.1667, 0.1163], ["N", 0.1667, 0.6667, 0.1306], ["N", 0.3333, 1.0, 0.1306], ["N", 0.1667, 0.1667, 0.1306], ["N", 0.3333, 0.5, 0.1306], ["N", 0.5, 0.8333, 0.1306], ["N", 0.5, 0.3333, 0.1306], ["N", 0.6667, 0.6667, 0.1306], ["N", 0.8333, 1.0, 0.1306], ["N", 0.6667, 0.1667, 0.1306], ["N", 0.8333, 0.5, 0.1306], ["N", 0.0, 0.8333, 0.1306], ["N", 1.0, 0.3333, 0.1306], ["Ga", 0.1667, 0.6667, 0.1744], ["Ga", 0.3333, 1.0, 0.1744], ["Ga", 0.1667, 0.1667, 0.1744], ["Ga", 0.3333, 0.5, 0.1744], ["Ga", 0.5, 0.8333, 0.1744], ["Ga", 0.5, 0.3333, 0.1744], ["Ga", 0.6667, 0.6667, 0.1744], ["Ga", 0.8333, 1.0, 0.1744], ["Ga", 0.6667, 0.1667, 0.1744], ["Ga", 0.8333, 0.5, 0.1744], ["Ga", 0.0, 0.8333, 0.1744], ["Ga", 1.0, 0.3333, 0.1744], ["N", 0.0, 0.5, 0.1887], ["N", 0.1667, 0.8333, 0.1887], ["N", 0.0, 0.0, 0.1887], ["N", 0.1667, 0.3333, 0.1887], ["N", 0.3333, 0.6667, 0.1887], ["N", 0.3333, 0.1667, 0.1887], ["N", 0.5, 0.5, 0.1887], ["N", 0.6667, 0.8333, 0.1887], ["N", 0.5, 0.0, 0.1887], ["N", 0.6667, 0.3333, 0.1887], ["N", 0.8333, 0.6667, 0.1887], ["N", 0.8333, 0.1667, 0.1887], ["Ga", 0.0, 0.5, 0.2325], ["Ga", 0.1667, 0.8333, 0.2325], ["Ga", 0.0, 0.0, 0.2325], ["Ga", 0.1667, 0.3333, 0.2325], ["Ga", 0.3333, 0.6667, 0.2325], ["Ga", 0.3333, 0.1667, 0.2325], ["Ga", 0.5, 0.5, 0.2325], ["Ga", 0.6667, 0.8333, 0.2325], ["Ga", 0.5, 0.0, 0.2325], ["Ga", 0.6667, 0.3333, 0.2325], ["Ga", 0.8333, 0.6667, 0.2325], ["Ga", 0.8333, 0.1667, 0.2325], ["N", 0.1667, 0.6667, 0.2469], ["N", 0.3333, 1.0, 0.2469], ["N", 0.1667, 0.1667, 0.2469], ["N", 0.3333, 0.5, 0.2469], ["N", 0.5, 0.8333, 0.2469], ["N", 0.5, 0.3333, 0.2469], ["N", 0.6667, 0.6667, 0.2469], ["N", 0.8333, 1.0, 0.2469], ["N", 0.6667, 0.1667, 0.2469], ["N", 0.8333, 0.5, 0.2469], ["N", 0.0, 0.8333, 0.2469], ["N", 1.0, 0.3333, 0.2469], ["H", 0.3333, 1.0, 0.2697], ["H", 0.1667, 0.1667, 0.2697], ["H", 0.3333, 0.5, 0.2697], ["H", 0.5, 0.8333, 0.2697], ["H", 0.6667, 0.6667, 0.2697], ["H", 0.6667, 0.1667, 0.2697], ["H", 0.8333, 0.5, 0.2697], ["H", 0.0, 0.8333, 0.2697], ["H", 1.0, 0.3333, 0.2697], ["O", 0.8179, 0.9781, 0.9024], ["O", 0.0828, 0.6582, 0.9194], ["O", 0.1583, 0.2051, 0.7292], ["Zr", 0.6592, 0.9332, 0.749], ["Hf", 0.0754, 0.7798, 0.884], ["Zr", 0.515, 0.0682, 0.8727], ["N", 0.6396, 0.2319, 0.8429], ["N", 0.8709, 0.6221, 0.7895], ["Zr", 0.7574, 0.6166, 0.7506], ["O", 0.5845, 0.0245, 0.7814], ["N", 0.5626, 0.4937, 0.7805], ["N", 0.2912, 0.5652, 0.9003], ["Hf", 0.838, 0.8382, 0.6953], ["Hf", 0.8095, 0.3395, 0.8713], ["N", 0.1512, 0.6041, 0.853], ["N", 0.6503, 0.7071, 0.8988], ["O", 0.6492, 0.2912, 0.6692], ["Zr", 0.2623, 0.9561, 0.8142], ["O", 0.9804, 0.3934, 0.9025], ["N", 0.247, 0.0877, 0.8465], ["O", 0.0603, 0.9468, 0.8996], ["O", 0.5222, 0.4105, 0.8421], ["O", 0.17, 0.8199, 0.6721], ["N", 0.1958, 0.75, 0.7916], ["Zr", 0.0264, 0.5864, 0.8157], ["O", 0.2045, 0.2414, 0.7842], ["O", 0.5144, 0.8806, 0.8975], ["Hf", 0.1483, 0.1697, 0.9391], ["Hf", 0.984, 0.6575, 0.6938], ["Hf", 0.8699, 0.3632, 0.7483], ["O", 0.8276, 0.4959, 0.7262], ["O", 0.9821, 0.0095, 0.6697], ["N", 0.3312, 0.5289, 0.7272], ["Zr", 0.8703, 0.5404, 0.9349], ["N", 0.1591, 0.3402, 0.9581], ["O", 0.8094, 0.1506, 0.9596], ["Zr", 0.6648, 0.553, 0.875], ["Zr", 0.6806, 0.4326, 0.8105], ["Hf", 0.5011, 0.655, 0.6949], ["N", 0.8728, 0.0085, 0.727], ["O", 0.6823, 0.369, 0.9591], ["O", 0.2816, 0.8696, 0.8929], ["Zr", 0.8936, 0.8063, 0.8127], ["Zr", 0.5239, 0.1442, 0.7555], ["Hf", 0.17, 0.5093, 0.6973], ["N", 0.714, 0.3077, 0.782], ["N", 0.0536, 0.4705, 0.7797], ["N", 0.7167, 0.166, 0.7333], ["O", 0.8435, 0.6782, 0.959], ["O", 0.5048, 0.4962, 0.9583], ["N", 0.5018, 0.4925, 0.6732], ["O", 0.2013, 0.8647, 0.9614], ["O", 0.4817, 0.9751, 0.665], ["Zr", 0.4829, 0.3039, 0.6885], ["Zr", 0.0031, 0.1732, 0.6967], ["O", 0.5033, 0.9782, 0.9565], ["O", 0.6681, 0.0045, 0.8439], ["Zr", 0.8553, 0.842, 0.9277], ["N", 0.1714, 0.6785, 0.7245], ["N", 0.1827, 0.3002, 0.8425], ["O", 0.826, 0.5131, 0.8481], ["O", 0.4854, 0.7131, 0.842], ["Zr", 0.3387, 0.2698, 0.8232], ["Zr", 0.6905, 0.0235, 0.9297], ["O", 0.8316, 0.1578, 0.6691], ["Hf", 0.5487, 0.656, 0.8025], ["Zr", 0.6986, 0.8573, 0.8632], ["Zr", 0.084, 0.328, 0.8035], ["Hf", 0.6508, 0.1168, 0.6901], ["O", 0.0532, 0.7916, 0.8391], ["O", 0.3994, 0.1467, 0.7947], ["O", 0.3368, 0.6575, 0.6706], ["O", 0.3207, 0.503, 0.791], ["Zr", 0.2744, 0.6405, 0.7649], ["Zr", 0.7318, 0.1557, 0.8127], ["O", 0.4566, 0.157, 0.9044], ["O", 0.4903, 0.7576, 0.7736], ["O", 0.1171, 0.2338, 0.8996], ["O", 0.6687, 0.8281, 0.954], ["Hf", 0.35, 0.3851, 0.7533], ["N", 0.7088, 0.6934, 0.8381], ["N", 0.8564, 0.6928, 0.6695], ["O", 0.3075, 0.9557, 0.7448], ["O", 0.9189, 0.1501, 0.7858], ["O", 0.4807, 0.4384, 0.9028], ["O", 0.7477, 0.7985, 0.7811], ["O", 0.8749, 0.6833, 0.9008], ["O", 0.4772, 0.1136, 0.7096], ["Hf", 0.134, 0.4854, 0.9358], ["O", 0.3355, 0.1962, 0.9569], ["O", 0.6653, 0.8114, 0.6692], ["N", 0.9887, 0.9977, 0.957], ["O", 0.4701, 0.318, 0.734], ["O", 0.0072, 0.3456, 0.7192], ["Hf", 0.0262, 0.0718, 0.7606], ["O", 0.0178, 0.5173, 0.6698], ["Zr", 0.3452, 0.8871, 0.7023], ["Zr", 0.479, 0.6062, 0.9248], ["Hf", 0.5163, 0.3177, 0.931], ["O", 0.7029, 0.1594, 0.8974], ["O", 0.3209, 0.1683, 0.6674], ["Hf", 0.35, 0.7363, 0.8663], ["O", 0.3173, 0.6616, 0.9572], ["O", 0.3852, 0.9151, 0.8413], ["O", 0.6643, 0.7076, 0.7239], ["O", 0.1483, 0.3426, 0.67], ["O", 0.9865, 0.4898, 0.963], ["O", 0.9068, 0.9643, 0.8436], ["N", 0.0756, 0.9414, 0.7849], ["Hf", 0.1256, 0.414, 0.8705], ["Zr", 0.3191, 0.8357, 0.9357], ["N", 0.9451, 0.7763, 0.7273], ["Zr", 0.0835, 0.0941, 0.8658], ["Zr", 0.1102, 0.8092, 0.7559], ["N", 0.9399, 0.3274, 0.8379], ["O", 0.7155, 0.4201, 0.9033], ["N", 0.5236, 0.8799, 0.7158]]}, "definitions": "The barrier for holes is the channel's valence edge less the insulator's, and that for electrons is the insulator's conduction edge less the channel's. By our own rule, the glass's valence edge passes over one filled level for every 20 anions, which in oxides usually puts it 0.2 to 0.7 eV under the highest, and with nitrogen can put it further. Its conduction edge passes over up to as many empty levels that are spread over fewer than ten atoms.", "run_times": ["r²SCAN and HSE06 on the channel's crystal (4 atoms): 11 s on 16 vCPUs (Intel Xeon).", "melt, quench and vibrations of the glass with PET-MAD, 6 runs (104 atoms): 1,977 to 2,547 s each on 4 vCPUs (AMD EPYC).", "r²SCAN relaxation of the glass in the DFT code, 6 runs (104 atoms): 116 to 1,051 s each on 16 vCPUs (AMD EPYC, Intel Xeon).", "levels of the glass in the DFT code, once with HSE06 and twice with dielectric-dependent PBE0, 6 runs (104 atoms): 361 to 613 s each on 16 vCPUs (AMD EPYC, Intel Xeon).", "melt and quench of the insulator on the channel with PET-MAD, 10 runs (285 atoms): 1,681 to 1,999 s each on 16 vCPUs (AMD EPYC).", "r²SCAN relaxation of the stack in the DFT code, 10 runs (375 atoms): 446 to 1,885 s each on 16 vCPUs (AMD EPYC, Intel Xeon)."]}